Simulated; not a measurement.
{"step": "Ti(N(CH3)2)2Cl2* + H* → Ti(N(CH3)2)Cl2* + HN(CH3)2*", "covered_by": "H*, 24 in the cell, or 17.1 a nm²", "face": "Al₃Ti(110)", "about": "Part of a network of reactions for the thermal atomic layer deposition of Al3Ti on itself. The slab was cut from the crystal at rev-vdW-DF2's lattice (a = 3.833, c = 8.610 Å), and is 8.1 Å thick, with its lowest 57% of atoms held and Al outermost. In rev-vdW-DF2 it had the lowest surface energy of 23 endings of 9 low-index faces that aren't polar, each in its smallest cell, at chemical potentials midway between those of the film's equilibria with its two neighbouring solids. In rev-vdW-DF2's tests of this slab with Cl, CO and an adatom, a finer k-mesh than the energies' moved an energy of adsorption by up to 0.03 eV (1.9%), a wider cell (where the site was the same) by 0.007 eV (0.5%), and more held layers by 0.07 eV (4.5%), where the percentages are of those energies' mean size.", "method": "Plane-wave PAW DFT in our DFT code. rev-vdW-DF2 made the structures and vibrations, from starts that learned potentials proposed, and r²SCAN+rVV10, optB88-vdW and RPBE are single points on those structures. optB88-vdW is close kin to rev-vdW-DF2, so their agreement shows little. RPBE has no dispersion, so it binds large fragments too weakly, to the slab and to each other. A star marks what is adsorbed. Energies are electronic, with no zero-point energy unless they say so. PET-MAD ran with D3 dispersion. The slab is Al66Ti18, with its lowest 48 atoms held, in a cell of 1.40 nm² by 25 Å, with a dipole correction. Its k-mesh is 2×2 shifted for structures and 3×3 shifted for energies, which are extrapolated from a Gaussian smearing of 0.2 eV. Each energy had a search for lower electronic states. rev-vdW-DF2's also tested for a magnet, and the other methods have spin only where it found one. In a bond or a structure the slab's atoms are marked (s) and the layer's (l), and z is from the slab's highest atom under the layer alone. Atoms count as bonded within 1.22 times the sum of their covalent radii plus 0.1 Å, and hollows of different stacking aren't told apart. Wavenumbers are with the slab held still, so by the reduced mass the stretch of a bond to one of its atoms is too low, by up to about half where that atom is much the lighter. The layer is held still too, so the stretch of a heavy atom's bond to one of its light atoms can be several times too low. The layer's copies are spectators, and whatever the equation names is added to them. Every structure has that same count, which stay whole on the slab but are arranged anew, and its energy is taken against the layer alone, as its own search arranged it, which needn't be the lowest way. What is added can squeeze the spectators into the rest of a small cell, which can cost more than on a wide face at this coverage. Only a metal atom that is added, bare or in a complex, may bond to spectators, and not if one of its ligands is their like. Any other bond to one counts as another species, and so as another step. Whether such a layer would form, or last at a process's temperature, isn't tested here. Each reactant and product is at its lowest found, in a cell of its own with the whole layer. But Ti(N(CH3)2)2Cl2* was sought by landing the free molecule, so a lower form may lie behind a barrier. A path may pass through such a form, and the values still count from the given one.", "the_layer_alone_in_rev-vdW-DF2": {"copies_by_their_bonds": {"H to 2 Al": 11, "H to 1 Al and 1 Ti": 8, "H to 2 Al and 1 Ti": 5}}, "search": "The learned potential PET-MAD began 18 scans and 40 guesses with the bonds half made, tried tops in 112 further arrangements of the spectators, and refined the lowest. DFT tried 1 of its lowest paths, and a lower one may exist. Moves between sites, of the spectators too, are taken to be faster than the step.", "known_errors": ["Against 15 barriers of small molecules on Ru, Rh, Ir and NiAl, derived from measurements (three are those of functionals that match molecular beams, one of them RPBE), the mean absolute error was 0.41 eV (46% of the mean size) in rev-vdW-DF2, 0.50 (55%) in r²SCAN+rVV10, 0.35 (39%) in optB88-vdW and 0.16 (18%) in RPBE. On average rev-vdW-DF2 put the 7 from the gas 0.56 eV (77%) too low, the 5 splittings on the surface 0.29 eV (31%) too low and the 3 recombinations 0.28 eV (22%) too high. In rev-vdW-DF2, 29 differences between them of over 0.2 eV (0.87 on average) were 58% off, and 86% had the right sign. So rev-vdW-DF2 missed our pass mark (0.2 eV and 25%, with differences under 50% off and 85% right in sign). RPBE met it. Trends between faces are barely tested. No measured case had a halogen, a precursor or a large ligand, or was on Mo or a silicide.", "In all 26 whole reactions that were checked against tabulated enthalpies (of metal halides, carbonyls and RuO₄), all four methods put the way from the gaseous precursor to the film too far uphill, by a mean 1.6 to 1.9 eV a molecule (47% to 57% of the mean size). Their spread doesn't show this error, and how it's shared among the steps is unknown.", "That check is of clean faces. Among spectators only two values were checked, water's binding among O on Ru and CO's barrier to burning among O on Rh (with 0.44 of a layer, against the measured 0.5), and the mean absolute error was 0.18 eV (20% of the mean size) in rev-vdW-DF2, 0.33 (37%) in r²SCAN+rVV10, 0.18 (21%) in optB88-vdW and 0.27 (30%) in RPBE. These are too few for a pass.", "A lower arrangement may exist. A fragment that is no step's reactant has seldom had such a start.", "Of 161 random states and tops on covered faces, a search twice as long from another seed found one lower by over 0.1 eV for 29 (18%), by 1.12 eV at most, and only a higher one for 25. It found one for 1 of the 2 that had none.", "In 14 random cases with no spin in the narrower cells, VASP's r²SCAN+rVV10 gave the saddles' heights over their two ends within 0.008 eV of this program's on average (1.0% of their mean size), and 0.04 eV at worst."], "outcome": "The top is a saddle that was converged on DFT's forces, with a negative curvature along its mode. DFT relaxations from its two sides gave the structures before and after it. Those could stop at 0.05 eV/Å, so either may be a shelf and no true minimum.", "top_above_the_reactants_eV": {"covered": {"rev-vdW-DF2": 1.37, "r²SCAN+rVV10": 1.49, "optB88-vdW": 1.43, "RPBE": 1.78, "range": "0.41 eV, 27% of their mean size (0.12 eV without RPBE)"}, "clean": {"rev-vdW-DF2": 1.28, "r²SCAN+rVV10": 1.36, "optB88-vdW": 1.33, "RPBE": 1.07}}, "rise_of_the_top_from_the_clean_face_eV": {"rev-vdW-DF2": 1.04, "r²SCAN+rVV10": 1.0, "optB88-vdW": 0.91, "RPBE": 1.43, "range": "0.52 eV, 47% of their mean size (0.13 eV without RPBE)", "signs": "agree"}, "rates": {"about": "By transition-state theory, at kT/h over the highest in free energy of the top and the two sides, with no tunnelling, diffusion or count of equivalent paths. Where two fragments meet, a constant is per site, and is to be multiplied by both coverages. The adsorbate's atoms vibrate harmonically on a rigid slab, with imaginary modes and those under 50 cm⁻¹ raised to that, which understates the entropy of what is loosely bound. They leave out the layer's own vibrations and the entropy of its arrangements. The products apart have no energy here, so no rise to them is counted.", "°C": [200, 300, 400], "forward": {"rev-vdW-DF2_zero_point_change_to_the_top_eV": -0.05, "rev-vdW-DF2_prefactor_over_the_top_at_300_°C_per_s": "3.8e+12", "log10_rate_constant_per_s": {"rev-vdW-DF2": [-1.6, 1.0, 2.7], "r²SCAN+rVV10": [-2.9, -0.1, 1.8], "optB88-vdW": [-2.2, 0.4, 2.3], "RPBE": [-6.0, -2.7, -0.4], "range": [4.4, 3.7, 3.1], "range_without_RPBE": [1.3, 1.1, 0.9]}}}, "in_rev-vdW-DF2": {"apart": {"Ti(N(CH3)2)2Cl2*": "Ti to 2 Al; N to 1 Al; Cl to 1 Al", "H*": "H to 2 Al"}, "along_the_path": {"before": {"eV_against_the_top_on_the_structures_mesh": -1.14, "parting_Ti1–N15_Å": 2.33, "forming_N15–H22_Å": 3.13, "bonded": "Ti to 2 Al; N to 1 Al (×2); Cl to 1 Al; H to 1 Al; Ti to a spectator's H"}, "top": {"eV_against_the_top_on_the_structures_mesh": 0.0, "parting_Ti1–N15_Å": 4.03, "forming_N15–H22_Å": 1.5, "bonded": "Ti to 2 Al; N to 1 Al (×2); Cl to 1 Al; H to 1 Al; Ti to a spectator's H"}, "after": {"eV_against_the_top_on_the_structures_mesh": -0.81, "parting_Ti1–N15_Å": 4.29, "forming_N15–H22_Å": 1.03, "bonded": "Ti to 2 Al; N to 1 Al (×2); Cl to 1 Al; Ti to a spectator's H"}}, "at_the_top": {"bonds_to_the_slab_Å": {"Ti1–Al(s)": [2.58, 2.83], "N6–Al(s)": [2.02], "N15–Al(s)": [1.93], "Cl21–Al(s)": [2.46], "H22–Al(s)": [1.8]}, "own_bonds_Å": {"Ti1–N6": 2.03, "C2–N6": 1.48, "N6–C7": 1.47, "C11–N15": 1.46, "N15–C16": 1.46, "Ti1–Cl20": 2.25, "Ti1–Cl21": 2.37}, "bader_charge_e": -1.52, "bader_charges_e": {"Ti1": 1.32, "C2": 0.26, "N6": -1.31, "C7": 0.3, "C11": 0.32, "N15": -1.22, "C16": 0.32, "Cl20": -0.6, "Cl21": -0.73}, "work_function_eV": {"the_layer_alone": 4.11, "with_it": 3.97}, "wavenumbers_cm-1": "1103i 49 71 82 84 92 114 122 130 141 164 175 180 189 199 218 228 237 251 253 278 304 339 341 390 433 489 504 814 879 908 1017 1037 1060 1062 1090 1097 1118 1148 1201 1204 1217 1381 1385 1405 1408 1416 1420 1426 1429 1433 1442 1445 1457 2875 2891 2895 2906 2937 2963 2968 2970 2979 2986 3000 3017", "to_the_nearest_spectators_Å": ["Ti1–H(l) 1.93", "H22–H(l) 2.07", "H14–H(l) 2.25"], "structure_Å": "Ti1 0.00 0.00 1.96; C2 -2.68 0.13 2.66; H3 -3.75 -0.13 2.54; H4 -2.54 1.13 2.21; H5 -2.44 0.17 3.73; N6 -1.84 -0.87 1.98; C7 -2.05 -2.20 2.58; H8 -1.88 -2.15 3.67; H9 -3.09 -2.54 2.40; H10 -1.36 -2.93 2.15; C11 3.75 -2.27 2.58; H12 2.69 -2.53 2.74; H13 4.24 -2.23 3.57; H14 4.22 -3.08 1.99; N15 3.91 -1.00 1.88; C16 3.98 0.17 2.75; H17 4.11 1.08 2.15; H18 3.07 0.28 3.36; H19 4.83 0.08 3.44; Cl20 0.74 -1.13 3.76; Cl21 0.52 2.19 2.68; H22 5.27 -1.20 1.29; Al(s) -1.77 -0.95 -0.04; Al(s) 0.93 -1.01 -0.22; Al(s) 3.59 -0.86 -0.02; Al(s) 0.68 2.90 0.34; Al(s) 6.28 -0.98 -0.18; H(l) -0.76 0.86 0.42; H(l) 4.91 0.42 0.05; H(l) 4.89 -5.01 1.05"}}, "notes_on_the_results": {"doubts": ["The top, with the layer, moves an atom of the slab by about 0.81 Å, so it doesn't simply lie on the face as that was cut."]}, "run_times": ["a search for a fragment's layers with the learned potential PET-MAD (117 atoms): 3,284 s on 16 vCPUs (AMD EPYC).", "anneals by molecular dynamics, and relaxations with a learned potential, and not DFT (108 atoms): 107 s on one shared H100.", "relaxations with a learned potential, and not DFT (108 atoms): 2 s on one shared H100.", "rev-vdW-DF2 relaxation of a slab in our DFT code, 5 runs (108 atoms): 65 to 349 s each on 16 vCPUs (AMD EPYC, Intel Xeon).", "rev-vdW-DF2 single point on a slab in our DFT code, with a search for lower electronic states, 4 runs (108 to 130 atoms): 61 to 603 s each on 16 vCPUs (AMD EPYC, Intel Xeon).", "a search for a fragment's poses with the learned potential PET-MAD (105 atoms): 1,803 s on 16 vCPUs (Intel Xeon).", "a search for a step's saddles with the learned potential PET-MAD, 2 runs (106 to 130 atoms): 2,258 to 3,415 s each on 16 vCPUs (AMD EPYC, Intel Xeon).", "a search for a fragment's poses among spectators with the learned potential PET-MAD (129 atoms): 1,582 s on 16 vCPUs (Intel Xeon).", "rev-vdW-DF2 search for a saddle and its ends in our DFT code, with the learned potential PET-MAD choosing the steps (130 atoms): 1,586 s on 16 vCPUs (Intel Xeon).", "r²SCAN+rVV10 single point on a slab in our DFT code, with a search for lower electronic states, 2 runs (108 to 130 atoms): 105 to 324 s each on 16 vCPUs (AMD EPYC, Intel Xeon).", "optB88-vdW single point on a slab in our DFT code, with a search for lower electronic states, 2 runs (108 to 130 atoms): 50 to 111 s each on 16 vCPUs (AMD EPYC, Intel Xeon).", "RPBE single point on a slab in our DFT code, with a search for lower electronic states, 2 runs (108 to 130 atoms): 31 to 63 s each on 16 vCPUs (AMD EPYC, Intel Xeon).", "rev-vdW-DF2 force constants of an adsorbate by finite differences in our DFT code, 4 runs (130 atoms): 650 to 935 s each on 16 vCPUs (Intel Xeon)."]}